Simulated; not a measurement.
{"formula": "TlSrPSe4", "space_group": "P2_1/m", "property": "Bader charges", "method": {"name": "r²SCAN+rVV10, with Bader's analysis of the density", "program": "our DFT code", "known_error": "In our tests on over 100 crystals, our DFT code's and VASP's mean charges of an element differed by 0.01 e in the median, and by about 0.3 e at most, in perchlorates, where our DFT code's match a calculation with all the electrons."}, "notes": ["Sites are numbered by element in the order of the structure's list, and are given only where an element's atoms differ by 0.05 e or more.", "A Bader charge is not an oxidation state: in a salt it's usually smaller, and in an alloy it also counts how the atoms share the space.", "Our own script averages the atoms' charges, and gives any maximum of the density on a bond between two like atoms of a non-metal or metalloid to those atoms.", "The values leave out spin–orbit coupling.", "The remaining notes are on the crystal's structure and ground state.", "The gap in r²SCAN+rVV10 is typically 20 to 30% too narrow, by our tests."], "structure": {"cell": {"a": 6.937, "b": 6.916, "c": 8.692, "beta": 107.55}, "sites": [["Tl", "2e", 0.2255, 0.25, 0.4259], ["Sr", "2e", 0.2639, 0.25, 0.9476], ["P", "2e", 0.7024, 0.25, 0.7961], ["Se", "2e", 0.8701, 0.25, 0.0577], ["Se", "2e", 0.8966, 0.25, 0.6388], ["Se", "4f", 0.5035, 0.0023, 0.2538]], "relaxed_in": "r²SCAN+rVV10", "starting_structure": "a calculated one from the Alexandria database"}, "values": {"mean_charges_e": {"Tl": 0.62, "Sr": 1.53, "P": 0.51, "Se": -0.67}, "charges_of_unlike_sites_e": {"Se1": -0.72, "Se2": -0.62, "Se3": -0.66}, "mean_basin_volumes_Å3": {"Tl": 30.5, "Sr": 19.6, "P": 14.5, "Se": 33.6}}, "ground_state": {"method": "r²SCAN+rVV10", "program": "our DFT code", "energy_above_hull_meV_per_atom": 6, "magnetic_order": "none"}, "run_times": {"this_property": ["Our DFT code, r²SCAN+rVV10 single point with Bader charges (14 atoms, 96 k-points): 17 s on 16 vCPUs (Intel Xeon)."]}}